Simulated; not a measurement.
{"material": "amorphous Ge₆Se₅₇Te₃₇", "nominal_atomic_percent": {"Ge": 6.0, "Se": 57.0, "Te": 37.0}, "how_its_cells_were_made": "A learned potential (a NEP) cooled 6 melts of about 100 atoms (starting temperature 1200 K) at 0.7 K/ps, under 0.3 GPa, and another, PET-MAD, annealed them. VASP, in r²SCAN+rVV10 without spin, then relaxed each glass's atoms and volume at 0 K. The melts were cooled under a load, which was chosen to bring six trial glasses near their measured densities. So fast a quench leaves more disorder than a real glass has, and the composition may really crystallise or unmix.", "cell": "Number 2 of 5. One cell's values scatter about the glass's.", "atoms_in_the_cell": {"Ge": 6, "Se": 57, "Te": 37}, "structure": {"method": "A learned potential's quench, last relaxed in r²SCAN+rVV10 by our DFT code.", "cubic_cell_side_angstrom": 14.887, "positions_angstrom": {"Ge": [[14.21, 4.8, 5.33], [0.64, 9.05, 6.02], [13.33, 14.52, 2.56], [4.7, 2.43, 9.09], [11.09, 13.53, 5.2], [13.5, 8.68, 8.44]], "Se": [[4.32, 10.92, 9.43], [11.73, 12.19, 13.73], [14.47, 12.53, 8.21], [11.38, 4.95, 0.69], [5.44, 8.03, 5.6], [11.08, 14.27, 1.72], [10.67, 14.01, 7.48], [5.54, 8.78, 0.09], [13.18, 8.51, 6.06], [5.82, 4.55, 3.14], [4.14, 4.55, 1.54], [7.6, 14.04, 5.3], [9.97, 0.12, 3.66], [14.75, 7.16, 13.49], [0.94, 11.03, 4.71], [12.97, 6.87, 9.81], [3.04, 12.62, 13.09], [2.6, 1.56, 9.91], [3.04, 2.2, 13.8], [3.51, 6.14, 8.82], [8.25, 13.41, 11.72], [5.97, 0.47, 2.05], [6.32, 0.73, 8.67], [14.39, 4.13, 14.73], [1.39, 8.19, 1.37], [14.01, 2.45, 5.59], [10.8, 7.45, 3.27], [7.44, 5.97, 14.03], [0.9, 9.39, 8.38], [5.05, 7.52, 11.85], [8.22, 10.06, 9.72], [7.12, 4.62, 10.81], [14.05, 1.88, 0.26], [9.22, 8.13, 6.89], [8.74, 14.21, 13.84], [8.89, 9.71, 13.49], [0.86, 5.75, 6.88], [10.67, 4.72, 11.75], [13.41, 13.63, 4.78], [8.81, 2.55, 1.64], [12.41, 0.79, 12.07], [1.97, 7.19, 5.35], [3.18, 8.3, 2.98], [5.83, 11.06, 7.65], [5.18, 3.4, 11.22], [9.34, 1.25, 10.44], [5.28, 7.57, 9.52], [12.0, 5.58, 5.91], [14.72, 5.15, 3.06], [4.71, 10.27, 5.73], [6.02, 11.95, 14.67], [10.48, 11.21, 5.03], [13.9, 1.99, 2.76], [14.72, 13.5, 1.05], [4.93, 3.4, 14.51], [8.61, 4.19, 6.22], [12.11, 10.46, 9.24]], "Te": [[1.64, 12.56, 6.66], [10.82, 2.49, 0.2], [14.49, 4.01, 12.05], [12.34, 13.2, 11.46], [2.09, 0.49, 3.11], [1.35, 12.8, 11.15], [13.03, 14.73, 8.23], [12.61, 8.5, 13.59], [14.08, 3.95, 8.89], [0.95, 7.9, 11.26], [4.63, 4.37, 7.35], [4.34, 13.77, 3.2], [5.63, 2.34, 4.58], [9.61, 5.18, 2.55], [10.07, 9.24, 1.54], [7.38, 7.29, 1.28], [5.4, 14.57, 6.45], [4.49, 10.19, 1.89], [3.46, 13.43, 9.52], [2.92, 2.36, 5.07], [7.85, 8.06, 4.69], [11.09, 3.17, 6.03], [10.39, 8.65, 9.99], [3.15, 9.2, 12.28], [9.29, 7.26, 12.62], [7.87, 11.39, 4.89], [8.86, 3.07, 12.06], [0.06, 1.32, 11.94], [6.06, 14.43, 14.4], [13.73, 10.84, 14.78], [8.43, 5.95, 7.98], [7.21, 10.93, 12.01], [11.48, 2.74, 8.88], [14.15, 7.65, 2.61], [2.84, 14.64, 14.69], [0.91, 1.93, 7.91], [12.24, 10.78, 2.37]]}}, "density": {"method": "The volume that VASP's r²SCAN+rVV10 gave after the learned potential's quench.", "known_error": "It was about 4% under the measured density in 32 chalcogenide glasses and films.", "g_per_cm3": 4.86}, "thermal_conductivity": {"method": "Calculated by the harmonic theory of Allen and Feldman, in r²SCAN+rVV10 without spin, by our plane-wave PAW DFT code. That relaxed the cell's atoms again at its volume, to 0.003 eV/Å, and found its force constants by perturbation theory, at 300 eV and Γ. They were interpolated to 4×4×4 wavevectors. The long-ranged forces of the Born charges are left out in this cell, where the filled and empty levels at that k-point, which may be a defect's, lie within 0.5 eV, and the levels there are smeared by 0.05 eV. A mode's diffusivity sums its couplings to the others by the heat flux, and we gave that sum's delta function a Gaussian's standard deviation of 0.3 meV, which is four spacings of the lower half of the modes. The modes have Bose–Einstein statistics, and the structure is frozen at every temperature. Anharmonicity, the long free paths of sound waves, any electrons' heat and a film's interfaces are left out.", "known_error": "It usually reads low, and it failed its check on changes. For about 35 chalcogenide glasses and films at room temperature, it gave a median of about 0.75 of the measured value, and 0.6 to 1.15 for eight in ten. Most bulk selenides read about 0.7, as did Ge₂Sb₂Te₅, the best-measured film, while one laboratory's films and two Te-rich glasses mostly read high. It followed the changes among bulk Ge–Ga–Se glasses, but among like tellurides it did worse than assuming none. Other temperatures are unchecked, and many such glasses soften or crystallise below 600 K.", "at_300_k_w_per_m_k": 0.132, "along_x_y_and_z_at_300_k_w_per_m_k": [0.122, 0.132, 0.143], "by_temperature_w_per_m_k": {"100 K": 0.125, "150 K": 0.129, "200 K": 0.131, "250 K": 0.132, "300 K": 0.132, "400 K": 0.133, "500 K": 0.133, "600 K": 0.133}}, "notes_on_the_results": {"remarks": ["One melt gave no relaxation. The relaxation stalled."]}, "run_times": ["r²SCAN+rVV10 relaxation, perturbation theory and Allen–Feldman sums in our DFT code (100 atoms): 2,848 s on 16 vCPUs (AMD EPYC)."]}